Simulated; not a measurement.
{"formula": "K3TaBr8", "space_group": "P6_3mc", "property": "Bader charges", "method": {"name": "r²SCAN+rVV10, with Bader's analysis of the density", "program": "our DFT code", "known_error": "In our tests on over 100 crystals, our DFT code's and VASP's mean charges of an element differed by 0.01 e in the median, and by about 0.3 e at most, in perchlorates, where our DFT code's match a calculation with all the electrons."}, "notes": ["Sites are numbered by element in the order of the structure's list, and are given only where an element's atoms differ by 0.05 e or more.", "A Bader charge is not an oxidation state: in a salt it's usually smaller, and in an alloy it also counts how the atoms share the space.", "Our own script averages the atoms' charges, and gives any maximum of the density on a bond between two like atoms of a non-metal or metalloid to those atoms.", "The values leave out spin–orbit coupling.", "The remaining notes are on the crystal's structure and ground state.", "The gap of a halide in r²SCAN+rVV10 is typically 25 to 35% too narrow, by our tests.", "With spin–orbit coupling a gap in r²SCAN+rVV10 is usually too narrow, so it needn't be nearer the real one than the gap without."], "values": {"mean_charges_e": {"K": 0.86, "Ta": 2.32, "Br": -0.61}, "charges_of_unlike_sites_e": {"Br1": -0.84, "Br2": -0.77, "Br3": -0.58, "Br4": -0.52}, "mean_basin_volumes_Å3": {"K": 23.1, "Ta": 12.1, "Br": 38.6}}, "structure": {"cell": {"a": 9.785, "c": 9.415}, "sites": [["K", "6c", 0.1519, 0.8481, 0], ["Ta", "2b", "1/3", "2/3", 0.4514], ["Br", "2a", 0, 0, 0.2689], ["Br", "2b", "1/3", "2/3", 0.9595], ["Br", "6c", 0.2117, 0.7883, 0.6109], ["Br", "6c", 0.4548, 0.5452, 0.3037]], "relaxed_in": "r²SCAN+rVV10", "starting_structure": "a calculated one from the Alexandria database"}, "ground_state": {"method": "r²SCAN+rVV10", "program": "our DFT code", "energy_above_hull_meV_per_atom": 48, "magnetic_order": "none"}, "run_times": {"this_property": ["Our DFT code, r²SCAN+rVV10 single point with Bader charges (24 atoms, 4×4×4 k-mesh): 34 s on 16 vCPUs (Intel Xeon)."]}}